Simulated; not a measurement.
{"formula": "MgNiIr", "space_group": "Imma", "property": "surface energy and work function", "of": {"face": "(1 0 1)", "terminations": ["Ni, with Mg at 0.50 Å beneath it as cut", "Mg, with NiIr2 at 1.48 Å beneath it as cut"]}, "method": {"name": "r²SCAN on a slab", "program": "dft", "known_error": "In our r²SCAN tests on four faces of Fe and Ni, work functions were 0.25 to 1.0 eV too low, and Fe's mean surface energy matched measurement; other magnets' are untested."}, "notes": ["The slab was started in the crystal's magnetic order, and no other was tried at the face.", "The surface stress is rough: in our test on one face of a metal, it went from 0.8 to 1.9 N/m with the mesh and the thickness.", "The cut breaks 22.9 Mg–Ni (2.92 to 2.96 Å), 18.3 Mg–Ir (2.86 Å), 13.7 Mg–Mg (2.97 to 3.12 Å), 9.2 Ni–Ir (2.49 Å) and 4.6 Ni–Ni (2.40 Å) bonds per nm², for the two new faces together.", "The slab's two sides differ, so its energy and stress are their means, and any pair of numbers is in the order of the terminations.", "The slab is bare and stoichiometric. A learned potential (PET-OMat) chose its cut and starting positions, from which r²SCAN relaxed it, with its middle held. A reconstruction may have been missed, and no other thickness was tried.", "The values leave out spin–orbit coupling."], "caution": "The crystal's structure or ground state is in some doubt; see the notes after the results.", "values": {"mean_surface_energy_J_per_m2": 1.8, "work_function_eV": [3.42, 3.13], "mean_tensile_surface_stress_averaged_over_directions_N_per_m": 1.9, "outer_atoms_move_out_from_slab_middle_A": [{"Ni": -0.07}, {"Mg": -0.27}]}, "structure": {"cell": {"a": 4.794, "b": 5.112, "c": 7.076}, "sites": [["Mg", "4e", 0, 0.25, 0.6261], ["Ni", "4c", 0.25, 0.25, 0.25], ["Ir", "4a", 0, 0, 0]], "relaxed_in": "r²SCAN", "starting_structure": "a calculated one from the Alexandria database", "slab": {"atoms": 18, "thickness_A": 11.9, "surface_cell": {"a": 4.98, "b": 4.98, "gamma": 118.2}}}, "ground_state": {"method": "r²SCAN", "program": "dft", "energy_above_hull_meV_per_atom": 15, "magnetic_order": "ferromagnetic", "kind_of_order_is_decided_in_this_method": false}, "notes_on_the_results": {"notes": ["Another cut of this face gives 1.8 J/m².", "The remaining notes are on the crystal's structure and ground state.", "The magnetic order is undecided, since the lowest states are too close to rank with confidence. DFT often gives a metal weak moments that the real one lacks, so this one's may not be real."]}, "run_times": {"this_property": ["The learned potential PET-OMat, first guess at the structure, which DFT may not use (6 atoms): 10 s on 4 vCPUs (AMD EPYC).", "The learned potential PET-OMat, screening and relaxations of candidate slabs, 3 runs (at most 96 atoms): from 40 s (1 face) to 4.4 min (12 faces) on 16 vCPUs (AMD EPYC), summing to 5.8 min.", "r²SCAN relaxation in a fixed cell, 6 runs (spin-polarised, cell with vacuum): from 52 s (18 atoms, 64 k-points, 4 steps) to 16 min (36 atoms, 40 k-points, 5 steps) on 16 vCPUs, summing to 27 min.", "r²SCAN single point, 14 runs (spin-polarised): from 55 s (6 atoms, 2,508 k-points) to 6.0 min (36 atoms, 84 k-points, cell with vacuum) on 16 vCPUs, summing to 28 min.", "r²SCAN single point, 4 runs (spin-polarised): from 86 s (6 atoms, 2,057 k-points) to 6.3 min (12 atoms, 1,309 k-points) on 4 vCPUs, summing to 14 min.", "Together these used 17 vCPU-hours.", "These runs were for 6 cuts of its faces together."]}}